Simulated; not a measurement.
{"formula": "NaCeClF4", "space_group": "C2/m", "property": "Bader charges", "method": {"name": "r²SCAN, with Bader's analysis of the density", "program": "our DFT code", "known_error": "In our tests on over 100 crystals, our DFT code's and VASP's mean charges of an element differed by 0.01 e in the median, and by about 0.3 e at most, in perchlorates, where our DFT code's match a calculation with all the electrons."}, "notes": ["A Bader charge is not an oxidation state: in a salt it's usually smaller, and in an alloy it also counts how the atoms share the space.", "Our own script averages the atoms' charges, and gives any maximum of the density on a bond between two like atoms of a non-metal or metalloid to those atoms.", "The remaining notes are on the crystal's structure and ground state.", "The gap of a halide in r²SCAN is typically 25 to 35% too narrow, by our tests."], "structure": {"cell": {"a": 11.063, "b": 7.073, "c": 6.603, "beta": 100.98}, "sites": [["Na", "4i", 0.1097, 0, 0.3499], ["Ce", "4i", 0.2809, 0, 0.889], ["Cl", "4i", 0.4616, 0, 0.2249], ["F", "4i", 0.0915, 0, 0.73], ["F", "4i", 0.2843, 0, 0.5716], ["F", "8j", 0.1833, 0.1873, 0.1218]], "relaxed_in": "r²SCAN", "starting_structure": "a calculated one from the Alexandria database"}, "values": {"mean_charges_e": {"Na": 0.92, "Ce": 2.57, "Cl": -0.58, "F": -0.73}, "mean_basin_volumes_Å3": {"Na": 9.1, "Ce": 15.4, "Cl": 31.6, "F": 16.4}}, "ground_state": {"method": "r²SCAN", "program": "our DFT code", "energy_above_hull_meV_per_atom": 62, "magnetic_order": "none"}, "notes_on_the_results": {"notes": ["The basins leave out 4% of the cell, where the density is under 0.001 electrons per bohr³."]}, "run_times": {"this_property": ["Our DFT code, r²SCAN single point with Bader charges (14 atoms, 180 k-points): 41 s on 16 vCPUs (Intel Xeon)."]}}